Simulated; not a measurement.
{"material": "amorphous SiO₂/largely crystalline HfO₂ with an oxide layer of 50% Al and 50% Ra", "family": "dipole layers between amorphous silica and largely crystalline hafnia", "design": {"dopant": "Ra", "codopant": "Al", "share": 50}, "added_cations_1e14_per_cm2": {"Al": 3.63, "Ra": 3.63}, "method": "Learned potentials made this structure. NEP89 quenched the two films, and PET-MAD relaxed them, and then, with every mass set to 25 u, melted the middle of the stack at 5000 K, held it at 3200 K for 4.5 ps, cooled it to 1400 K in 9 ps and then to 100 K, and relaxed it. r²SCAN at 500 eV (PAW, Γ point, dipole correction) then relaxed it for up to 12 steps, towards 0.12 eV/Å. Atoms tagged 0 stayed where the potentials put them, and those tagged 2 moved as one body. The undoped stacks' and crystalline oxides' values were calculated beforehand in the DFT code, with the same PAW files. A threshold shift is the vacuum step of a blank, which is the same stack with a layer of HfO₂, less this stack's.", "check_against_measurements": "This method missed its check: for six elements, differences between mean shifts were 0.32 V off, where 0.25 was allowed and predicting no change gives 0.44. That supports a large change's direction, and not its size. The other quantities are unchecked. Measured with Al alone, in other stacks: +40 mV for each 10¹⁴/cm² (Suarez-Segovia et al., IEEE Electron Device Letters), and +0.12 V for 0.56 nm of its oxide (Zheng et al., IEEE Transactions on Electron Devices, 2022). No measured shift was compared for Ra.", "limits": "There is no silicon channel, gate metal or fixed charge, and the layer was put at the interface by hand. The potentials have no explicit long-range electrostatics. PET-MAD's energies favour large dipoles more than r²SCAN's do, so it probably exaggerates differences between layers. The slab's free faces can set its gap. The melt's height is fixed by an assumed volume for each oxide, which the added thickness mostly repeats.", "note": "This is one small glass. Its step scatters from glass to glass by 0.6 to 1.2 V, depending on the layer, so only the mean of many is a prediction. A state's shares are as the DFT code divides it among the atoms, and another division would give other shares.", "zero_of_the_shifts": "The blank only adds HfO₂ to HfO₂, which should shift nothing, yet its vacuum step lies 0.26 ± 0.05 V from that of the stack with no layer, for an unknown cause. So the zero of these shifts is unsure by about that much, and those from the blank were mostly more negative than the measured ones.", "threshold_shift_of_all_cells_V": {"mean": -0.494, "standard_error": 0.077, "cells": 127, "mean_from_the_stack_with_no_layer": -0.227}, "r2SCAN": {"vacuum_step_hafnia_less_silica_eV": -0.52, "slab_gap_eV": 4.268, "highest_filled_state_shares": {"O": 0.95, "Si": 0.0, "Hf": 0.04, "Ra": 0.0, "Al": 0.0}, "lowest_empty_state_shares": {"O": 0.47, "Si": 0.01, "Hf": 0.51, "Ra": 0.01, "Al": 0.01}, "threshold_shift_V": -0.875, "largest_force_left_eV_per_angstrom": 0.221, "dopants": {"Al": {"effective_coordination_number": 4.42, "oxygen_bond_angstrom": 1.823, "share_of_its_oxygens_on_Si": 0.5, "share_of_its_oxygens_on_Hf": 0.5}, "Ra": {"effective_coordination_number": 6.84, "oxygen_bond_angstrom": 2.863, "share_of_its_oxygens_on_Si": 0.33, "share_of_its_oxygens_on_Hf": 0.79}}, "Si_O_Si_bridges": 43, "oxygens_on_one_Si": 11, "O_O_bonds": 0}, "structure_from_the_learned_potentials": {"cell_angstrom": [10.5, 10.5, 29.0], "elements": "O O Si O Si O O O O O Si Si O O O O O O O Si O O Si O O O O O Si O O O O Si O Si O Si O O Si O O O Si O O O Si O Si Si Si Si Si O O O O O O O O O Si Si Si Si O Si O Si O O O Hf O O O O O O O Hf Hf O O O O O Hf Hf O O O O O O Hf Hf O O Hf O Hf O O Hf Hf O Hf Hf O O Hf O Hf O O Hf O O O O O O Hf O Hf O O Hf O O O Hf O Hf Hf O O Hf Hf O O Ra Ra Al O O Ra O Al O O O O Al Ra Al O O", "tags": "111011001000011111000100110010101011101010011011010000000011000001111111212212121112222111212211112111111221122112221222212122221122111211222112111111111111111111", "positions_angstrom": [[1.93, 3.699, 11.865], [10.307, 4.597, 9.452], [2.298, 0.401, 9.322], [2.556, 7.418, 8.581], [2.254, 2.154, 11.624], [6.89, 8.568, 13.024], [2.048, 0.667, 7.754], [3.734, 3.728, 5.82], [1.499, 9.553, 9.746], [0.396, 8.59, 7.536], [4.088, 7.032, 8.23], [5.14, 9.681, 6.701], [4.251, 5.845, 7.143], [1.444, 1.391, 12.788], [5.299, 10.422, 12.132], [7.399, 3.97, 12.737], [0.102, 7.228, 9.594], [1.002, 6.013, 11.562], [7.866, 5.01, 7.431], [4.957, 4.532, 6.505], [5.914, 10.472, 7.903], [8.153, 0.128, 9.306], [1.022, 4.642, 8.394], [4.654, 8.32, 7.441], [6.16, 1.526, 10.277], [6.658, 8.779, 10.108], [7.579, 8.41, 7.732], [7.849, 2.363, 8.171], [7.981, 4.609, 14.226], [9.134, 9.117, 5.659], [9.082, 3.481, 14.637], [1.551, 3.405, 7.482], [7.012, 4.278, 9.828], [1.189, 8.236, 8.884], [9.631, 8.251, 14.296], [10.249, 5.913, 10.466], [4.448, 7.978, 11.98], [7.139, 3.821, 8.251], [3.744, 5.549, 11.612], [9.204, 5.132, 5.288], [2.298, 5.074, 11.103], [6.347, 9.361, 5.626], [3.873, 10.435, 6.028], [2.266, 4.924, 9.471], [1.401, 0.05, 13.737], [7.524, 7.031, 5.545], [6.436, 6.378, 11.55], [1.714, 1.646, 10.181], [2.306, 0.413, 6.17], [3.86, 0.207, 9.778], [7.704, 5.474, 5.883], [7.001, 9.549, 8.726], [0.225, 5.644, 5.676], [2.143, 3.384, 5.94], [7.676, 8.526, 6.106], [5.615, 3.677, 7.722], [6.231, 4.824, 5.476], [2.024, 1.841, 5.437], [4.838, 6.7, 9.578], [8.461, 2.522, 10.824], [0.423, 7.21, 5.22], [0.58, 5.734, 7.27], [1.295, 9.807, 5.504], [1.266, 4.502, 5.111], [0.193, 8.676, 5.944], [4.898, 6.622, 11.183], [7.909, 4.119, 11.18], [7.682, 1.628, 9.635], [8.929, 5.397, 11.25], [5.257, 8.995, 12.934], [3.87, 1.984, 11.653], [4.815, 0.881, 10.916], [9.149, 6.897, 22.054], [5.376, 9.819, 17.055], [7.399, 9.649, 23.828], [5.652, 8.36, 23.448], [3.943, 0.478, 20.238], [2.154, 4.377, 21.864], [4.21, 8.462, 19.497], [3.903, 1.967, 23.887], [5.672, 5.827, 17.949], [7.653, 10.331, 18.183], [7.073, 3.64, 19.207], [9.155, 3.118, 23.452], [0.401, 0.533, 22.354], [5.657, 4.368, 21.867], [0.405, 1.967, 23.881], [5.412, 1.52, 18.519], [0.53, 0.233, 20.217], [9.137, 5.273, 17.879], [9.15, 8.361, 23.446], [9.28, 0.611, 19.291], [3.896, 9.651, 23.822], [7.4, 7.209, 23.875], [9.408, 2.549, 19.141], [3.639, 1.95, 16.528], [3.918, 3.252, 19.786], [8.911, 7.805, 17.241], [7.401, 5.778, 22.348], [8.918, 4.396, 19.725], [6.607, 8.195, 18.685], [3.85, 5.828, 20.224], [5.731, 10.05, 19.24], [8.236, 6.186, 14.074], [2.24, 9.427, 19.783], [3.898, 7.211, 23.874], [3.901, 4.406, 23.82], [2.266, 4.6, 19.595], [3.284, 1.684, 18.467], [0.397, 9.652, 23.819], [3.899, 5.78, 22.348], [5.593, 6.781, 19.7], [7.419, 5.908, 20.266], [7.405, 1.965, 23.889], [3.902, 0.533, 22.36], [0.403, 4.408, 23.815], [10.007, 9.332, 16.122], [5.655, 9.619, 21.869], [2.152, 6.899, 22.05], [5.655, 3.115, 23.454], [2.154, 1.647, 22.066], [7.184, 0.845, 20.311], [5.651, 6.893, 22.058], [10.07, 0.347, 17.45], [2.148, 9.623, 21.864], [9.153, 4.372, 21.865], [2.154, 3.119, 23.45], [5.654, 1.644, 22.073], [4.528, 0.414, 15.516], [1.215, 9.243, 12.805], [9.152, 1.647, 22.068], [7.403, 0.53, 22.361], [1.743, 2.967, 18.523], [0.952, 8.016, 19.373], [9.145, 8.027, 11.583], [2.15, 8.363, 23.443], [1.908, 5.668, 17.884], [5.759, 2.657, 20.171], [0.4, 5.782, 22.342], [7.406, 4.405, 23.823], [9.145, 9.622, 21.868], [7.38, 6.051, 17.012], [0.23, 6.805, 18.053], [0.402, 7.212, 23.87], [7.004, 4.656, 15.608], [8.136, 0.991, 13.25], [0.872, 2.704, 16.01], [7.437, 7.834, 11.378], [2.652, 0.126, 14.713], [6.698, 7.552, 15.897], [7.319, 2.257, 16.819], [4.724, 9.089, 14.42], [7.163, 9.011, 17.049], [0.072, 0.292, 14.676], [6.026, 1.319, 14.759], [7.999, 9.61, 15.529], [0.942, 7.968, 16.554], [7.851, 7.911, 14.501], [3.63, 7.543, 16.598], [10.354, 8.204, 12.751], [2.502, 10.378, 18.08], [0.327, 5.33, 20.061]]}, "structure_after_r2SCAN": {"cell_angstrom": [10.5, 10.5, 29.0], "elements": "O O Si O Si O O O O O Si Si O O O O O O O Si O O Si O O O O O Si O O O O Si O Si O Si O O Si O O O Si O O O Si O Si Si Si Si Si O O O O O O O O O Si Si Si Si O Si O Si O O O Hf O O O O O O O Hf Hf O O O O O Hf Hf O O O O O O Hf Hf O O Hf O Hf O O Hf Hf O Hf Hf O O Hf O Hf O O Hf O O O O O O Hf O Hf O O Hf O O O Hf O Hf Hf O O Hf Hf O O Ra Ra Al O O Ra O Al O O O O Al Ra Al O O", "tags": "111011001000011111000100110010101011101010011011010000000011000001111111212212121112222111212211112111111221122112221222212122221122111211222112111111111111111111", "positions_angstrom": [[1.84, 3.673, 11.879], [10.265, 4.694, 9.421], [2.271, 0.406, 9.321], [2.556, 7.418, 8.581], [2.215, 2.13, 11.604], [6.956, 8.444, 12.837], [2.048, 0.667, 7.754], [3.734, 3.728, 5.82], [1.462, 9.57, 9.729], [0.396, 8.59, 7.536], [4.088, 7.032, 8.23], [5.14, 9.681, 6.701], [4.251, 5.845, 7.143], [1.437, 1.229, 12.683], [5.347, 10.37, 12.027], [7.183, 3.755, 12.686], [0.201, 7.178, 9.571], [0.896, 6.079, 11.667], [7.866, 5.01, 7.431], [4.957, 4.532, 6.505], [5.914, 10.472, 7.903], [8.148, 0.102, 9.278], [1.022, 4.642, 8.394], [4.654, 8.32, 7.441], [6.102, 1.516, 10.188], [6.713, 8.696, 10.072], [7.579, 8.41, 7.732], [7.849, 2.363, 8.171], [7.831, 4.385, 14.144], [9.134, 9.117, 5.659], [8.914, 3.235, 14.521], [1.551, 3.405, 7.482], [7.043, 4.208, 9.834], [1.189, 8.236, 8.884], [9.617, 7.972, 14.018], [10.054, 5.982, 10.528], [4.47, 7.936, 11.846], [7.139, 3.821, 8.251], [3.634, 5.548, 11.641], [9.204, 5.132, 5.288], [2.175, 5.078, 11.152], [6.347, 9.361, 5.626], [3.873, 10.435, 6.028], [2.215, 4.92, 9.524], [1.342, -0.196, 13.522], [7.524, 7.031, 5.545], [6.376, 6.219, 11.498], [1.705, 1.688, 10.126], [2.306, 0.413, 6.17], [3.827, 0.185, 9.765], [7.704, 5.474, 5.883], [7.001, 9.549, 8.726], [0.225, 5.644, 5.676], [2.143, 3.384, 5.94], [7.676, 8.526, 6.106], [5.615, 3.677, 7.722], [6.231, 4.824, 5.476], [2.024, 1.841, 5.437], [4.831, 6.594, 9.545], [8.433, 2.354, 10.826], [0.423, 7.21, 5.22], [0.58, 5.734, 7.27], [1.295, 9.807, 5.504], [1.266, 4.502, 5.111], [0.193, 8.676, 5.944], [4.846, 6.525, 11.149], [7.875, 3.91, 11.214], [7.644, 1.59, 9.604], [9.03, 4.989, 11.388], [5.323, 8.925, 12.793], [3.84, 1.968, 11.636], [4.788, 0.876, 10.885], [8.977, 6.543, 21.829], [5.281, 9.518, 16.86], [7.227, 9.296, 23.603], [5.48, 8.007, 23.223], [3.781, 0.143, 20.019], [1.982, 4.023, 21.639], [4.077, 8.144, 19.253], [3.731, 1.613, 23.662], [5.426, 5.561, 17.735], [7.536, 10.028, 17.975], [6.903, 3.336, 19.012], [8.984, 2.764, 23.227], [0.229, 0.179, 22.129], [5.485, 4.015, 21.642], [0.233, 1.613, 23.656], [5.241, 1.199, 18.281], [0.385, -0.1, 19.987], [8.977, 5.029, 17.692], [8.978, 8.008, 23.222], [9.154, 0.318, 19.057], [3.724, 9.297, 23.597], [7.228, 6.855, 23.65], [9.229, 2.258, 18.912], [3.371, 1.679, 16.348], [3.768, 2.947, 19.547], [8.82, 7.573, 17.016], [7.229, 5.424, 22.123], [8.759, 4.109, 19.506], [6.506, 7.838, 18.426], [3.679, 5.506, 20.018], [5.607, 9.735, 18.979], [8.164, 5.939, 13.934], [2.112, 9.08, 19.548], [3.726, 6.857, 23.649], [3.729, 4.052, 23.595], [2.093, 4.279, 19.368], [3.097, 1.369, 18.277], [0.225, 9.298, 23.594], [3.728, 5.426, 22.123], [5.394, 6.48, 19.488], [7.246, 5.592, 20.035], [7.233, 1.611, 23.664], [3.73, 0.179, 22.135], [0.231, 4.054, 23.59], [9.964, 9.067, 15.895], [5.483, 9.266, 21.644], [1.98, 6.545, 21.825], [5.484, 2.761, 23.23], [1.982, 1.293, 21.841], [7.013, 0.516, 20.093], [5.479, 6.539, 21.833], [9.949, 0.085, 17.224], [1.977, 9.269, 21.639], [8.981, 4.018, 21.64], [1.982, 2.765, 23.225], [5.482, 1.29, 21.848], [4.392, 0.185, 15.396], [1.116, 9.027, 12.545], [8.98, 1.294, 21.843], [7.231, 0.176, 22.136], [1.541, 2.615, 18.403], [0.812, 7.683, 19.153], [9.173, 7.372, 11.362], [1.978, 8.009, 23.218], [1.737, 5.313, 17.645], [5.593, 2.322, 19.938], [0.228, 5.428, 22.117], [7.234, 4.052, 23.598], [8.973, 9.268, 21.643], [7.199, 5.863, 16.917], [0.111, 6.508, 17.795], [0.23, 6.858, 23.645], [6.866, 4.463, 15.502], [8.03, 0.832, 13.23], [0.706, 2.45, 15.897], [7.405, 7.62, 11.276], [2.621, -0.251, 14.45], [6.614, 7.298, 15.68], [7.262, 2.034, 16.669], [4.807, 8.93, 14.27], [7.083, 8.744, 16.811], [0.035, 0.034, 14.48], [5.832, 1.151, 14.656], [7.966, 9.342, 15.305], [0.851, 7.659, 16.314], [7.836, 7.662, 14.341], [3.574, 7.275, 16.321], [10.482, 7.728, 12.551], [2.37, 10.028, 17.854], [0.17, 5.005, 19.87]]}, "run_times": ["melt and quench of 2 cells with the learned potential PET-MAD, 64 runs (162 atoms): 1,942 to 4,843 s each on 4 vCPUs (AMD EPYC, Intel Xeon).", "r²SCAN relaxation, 128 runs (162 atoms): 213 to 3,487 s each on 16 vCPUs (AMD EPYC, Intel Xeon).", "HSE06 single point, 4 runs (162 atoms): 489 to 642 s each on 16 vCPUs (AMD EPYC)."]}